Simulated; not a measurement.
{"formula": "FeRuIr", "space_group": "Imm2", "property": "orbital make-up of the electronic states", "method": {"name": "r²SCAN, with Löwdin's projections of the states", "program": "our DFT code", "known_error": "In our tests on 61 crystals, our DFT code and VASP agreed within 0.05 eV on a centre and 1 point on a share nine times in ten, but another choice of orbitals often changes a share by 10 to 60% of itself, and typically moves a centre by 0.1 eV, or by 0.3 for an early metal's d and 0.7 for a metal's p."}, "notes": ["Our DFT code projects the states on free atoms' orbitals, made orthogonal by Löwdin's method, and our own script averages over energy, so counts and shares are approximate.", "A shell's centre is the mean energy of the middle 80% of its filled states, over all its element's atoms, and its marks are the means around their 10% and 90% points. Its count includes its share of the bonds, so a formally empty shell has one too.", "Energies are from the Fermi level, and states are counted down to −12 eV. A shell may have gaps between its marks, so its centre is a mean and needn't be a level. Weight in a distant band can pull a mark far out, and the centre too.", "Densities of states are of both spins, and are converged to about 5%, except beside narrow peaks and in dips. Those at the Fermi level are averaged over about 0.1 eV, so beside a steep edge they take in its tail.", "The rest of the states lies in shells that aren't named, such as most elements' outer s, or in no orbital, as between the atoms. Most metals' empty p shells aren't projected on, so their neighbours' counts and shares take in part of that weight.", "These states are calculated without spin–orbit coupling, which would split Ir 5d.", "The remaining notes are on the crystal's structure and ground state.", "r²SCAN puts the magnetic metals Cr, Fe and Co too low in energy beside many of their compounds, so one that has been made can seem unstable, most of all where that element is among its competing phases.", "r²SCAN can give a metal moments that are too large, or that the real one lacks, and can choose the wrong order."], "caution": "The crystal's structure or ground state is in some doubt; see the notes after the results.", "values": {"filled_shells": {"Fe 3d": {"electrons_per_atom": 6.6, "centre_eV": -3.32, "lower_mark_eV": -5.6, "upper_mark_eV": -0.9}, "Ru 4d": {"electrons_per_atom": 7.3, "centre_eV": -3.21, "lower_mark_eV": -6.0, "upper_mark_eV": -0.7}, "Ir 5d": {"electrons_per_atom": 7.9, "centre_eV": -3.85, "lower_mark_eV": -6.1, "upper_mark_eV": -1.1}}, "states_at_the_fermi_level_per_eV_per_atom": 0.97, "mean_states_per_eV_per_atom_in_ranges_from_the_fermi_level": {"−1.5 to 0 eV": 0.93, "−0.3 to 0 eV": 0.82, "0 to 0.3 eV": 1.05, "0 to 1.5 eV": 1.21}, "shares_at_the_fermi_level_percent": {"Ru 4d": 36, "Fe 3d": 31, "Ir 5d": 26, "the rest": 7}, "states_at_the_fermi_level_per_eV_per_atom_of_its_element": {"Fe 3d": 0.9, "Ru 4d": 1.04, "Ir 5d": 0.76}}, "structure": {"cell": {"a": 2.706, "b": 3.684, "c": 7.999}, "sites": [["Fe", "2a", 0, 0, 0], ["Ru", "2a", 0, 0, 0.3371], ["Ir", "2a", 0, 0, 0.6652]], "relaxed_in": "r²SCAN", "starting_structure": "a calculated one from the Alexandria database"}, "ground_state": {"method": "r²SCAN", "program": "our DFT code", "energy_above_hull_meV_per_atom": 142, "magnetic_order": "antiferromagnetic"}, "notes_on_the_results": {"notes": ["Within 1.5 eV of the Fermi level the density of states, per eV and atom and averaged over about 0.1 eV, is highest (1.57) at +1.20 eV. Within 1.5 eV of the Fermi level it is lowest (0.80) at −0.20 eV.", "The remaining notes are on the crystal's structure and ground state.", "A non-collinear magnetic order, of which none was calculated, is likely to be lower.", "In its magnetic order, a distortion shifts atoms by up to 0.02 Å, which is averaged out in the structure that is given."]}, "run_times": {"this_property": ["Our DFT code, r²SCAN single point with density of states (12 atoms, 10×10×10 k-mesh, 19×19×19 k-mesh for the density of states, spin-polarised): 9.2 min on 16 vCPUs (AMD EPYC)."]}}